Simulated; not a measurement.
{"material": "amorphous Sc₀.₈Ti₀.₂O₀.₉₇N₀.₄₂ on SiGe", "family": "amorphous insulators on silicon, germanium and other cubic channels", "design": {"channel": "SiGe", "host": "Sc", "guest": "Ti", "share": 0.2, "nitrogen": 0.3}, "what": "one periodic stack of amorphous Sc₀.₈Ti₀.₂O₀.₉₇N₀.₄₂ and SiGe(001), with two interfaces", "formula": "Sc43Ti11Ge44N27O62Si44", "method": "A stack is periodic, with two abrupt interfaces on SiGe(001), and has no native oxide, interlayer, hydrogen or fixed charge. The insulator has just enough extra anions to take the electrons of the faces' cut bonds. The channel is an unstrained, ordered cell of eight atoms, and not a random alloy. The insulator was melted and quenched between the faces by the learned potential PET-MAD, with every mass set to 25 u, under restraints that keep the channel whole, its back bonds free of anions, the anions apart and the film unpolarised. Then r²SCAN relaxed it for up to about eight steps at one k-point, with the channel's inner planes held, and lined up the two sides by the potentials at their atoms. The insulator's edges are medians over 6 cells of the glass alone, which PET-MAD quenched and r²SCAN relaxed. They are from PBE0 with 1/ε∞ of exact exchange, in one snapshot of PET-MAD's zero-point and 300 K vibrations. The channel's edges are HSE06's at r²SCAN's lattice, with the valence edge raised as spin–orbit coupling raises r²SCAN's. The code is our DFT code, but for the channel's lattice and spin–orbit shift and the glass's ε∞, which are VASP's.", "check_against_measurements": {"summary": "This method failed its check, against internal photoemission from one group on 12 channels and photoemission from seven groups on silicon. Between channels, a change in the insulator's conduction edge over the channel's valence edge was 0.68 eV off (root mean square), where 0.5 was allowed and predicting no change gives 0.70. A change of insulator was 0.69 eV off for electrons, against 0.64, and 0.87 for holes, against 0.92. Without silica, both were about twice as far off as predicting no change. Against internal photoemission, the conduction edges of insulators other than silica lay 0.5 eV too low on silicon, on average, and 0.5 eV too high on germanium. Barriers for holes were 0.7 eV too high on average, and Al₂O₃'s and HfO₂'s on silicon 0.9 to 2.3 eV too high. Nine of the alloy channels weren't compared, SiGe among them. The channel's gap, which the barrier for electrons subtracts, is unchecked, as are the density, the permittivity and the bonds.", "properties": {}}, "caveats": ["The potential feels no long-range field, and it sets where the ions near the interface end up, and so the interface's dipole. Melting eight pairs again in r²SCAN moved their mean barriers by up to 0.7 eV, and the standard errors leave that out.", "A stack has a gap if r²SCAN gives it over 0.3 eV at its one k-point. The others are averaged in, and the mean is unsound if they are the majority.", "By our own rule, a cell is partly crystallised if its cations' strongest Bragg peak is over half a perfect crystal's. Glassy ones have 0.15 to 0.4 of it, and some lie between.", "The hybrid's gaps of these glasses can miss those of real films by about 2 eV either way. Silica's is 9.9 eV against a measured 8.9 (Afanas'ev and Stesmans, 2000)."], "this_stack": {"electron_barrier_ev": 1.514, "hole_barrier_ev": 1.449, "r2scan_gap_at_one_k_point_ev": 0.406}, "mean_of_all_stacks": {"electron_barrier_ev": 1.303, "hole_barrier_ev": 1.661, "percent_with_a_gap": 90.0}, "partly_crystallised": false, "strongest_bragg_peak_of_the_cations": 0.269, "mean_atom_of_the_channel_faces": {"bonds_to_insulator_anions": 1.812, "bonds_to_insulator_cations": 0.0, "bonds_along_the_face": 0.125, "share_with_under_four_bonds": 0.062}, "largest_force_left_ev_angstrom": 0.1, "quench_ps": 13.8, "structure_from_learned_potential": {"lattice_angstrom": [[11.106, 0.0, 0.0], [0.0, 11.106, 0.0], [0.0, 0.0, 31.566]], "sites_fractional": [["Si", 0.0612, 0.0474, 0.4445], ["Ge", 0.2604, 0.2606, 0.4251], ["Si", 0.9635, 0.4617, 0.4422], ["Ge", 0.2782, 0.7607, 0.4487], ["Si", 0.4727, 0.9987, 0.4473], ["Ge", 0.8009, 0.302, 0.4342], ["Si", 0.4834, 0.4492, 0.4403], ["Ge", 0.7548, 0.7828, 0.4406], ["Si", 0.1153, 0.3876, 0.3931], ["Ge", 0.3869, 0.1179, 0.3905], ["Si", 0.1349, 0.8794, 0.4007], ["Ge", 0.3902, 0.6195, 0.4016], ["Si", 0.6323, 0.376, 0.3926], ["Ge", 0.8959, 0.1283, 0.3989], ["Si", 0.608, 0.8868, 0.3985], ["Ge", 0.8865, 0.6343, 0.4007], ["Si", 0.0059, 0.2515, 0.3506], ["Ge", 0.248, 0.998, 0.3512], ["Si", 0.0103, 0.7551, 0.3547], ["Ge", 0.2504, 0.5106, 0.3532], ["Si", 0.5098, 0.2499, 0.3504], ["Ge", 0.7499, 0.0054, 0.3556], ["Si", 0.5035, 0.7495, 0.3538], ["Ge", 0.753, 0.5127, 0.3526], ["Si", 0.1223, 0.125, 0.3079], ["Ge", 0.3778, 0.375, 0.3079], ["Si", 0.1223, 0.625, 0.3079], ["Ge", 0.3778, 0.875, 0.3079], ["Si", 0.6223, 0.125, 0.3079], ["Ge", 0.8778, 0.375, 0.3079], ["Si", 0.6223, 0.625, 0.3079], ["Ge", 0.8778, 0.875, 0.3079], ["Si", 0.0027, 0.0, 0.2639], ["Ge", 0.2472, 0.25, 0.2639], ["Si", 0.0027, 0.5, 0.2639], ["Ge", 0.2472, 0.75, 0.2639], ["Si", 0.5027, 0.0, 0.2639], ["Ge", 0.7472, 0.25, 0.2639], ["Si", 0.5027, 0.5, 0.2639], ["Ge", 0.7472, 0.75, 0.2639], ["Si", 0.1223, 0.375, 0.2199], ["Ge", 0.3778, 0.125, 0.2199], ["Si", 0.1223, 0.875, 0.2199], ["Ge", 0.3778, 0.625, 0.2199], ["Si", 0.6223, 0.375, 0.2199], ["Ge", 0.8778, 0.125, 0.2199], ["Si", 0.6223, 0.875, 0.2199], ["Ge", 0.8778, 0.625, 0.2199], ["Si", 0.0027, 0.25, 0.1759], ["Ge", 0.2472, 0.0, 0.1759], ["Si", 0.0027, 0.75, 0.1759], ["Ge", 0.2472, 0.5, 0.1759], ["Si", 0.5027, 0.25, 0.1759], ["Ge", 0.7472, 0.0, 0.1759], ["Si", 0.5027, 0.75, 0.1759], ["Ge", 0.7472, 0.5, 0.1759], ["Si", 0.1223, 0.125, 0.1319], ["Ge", 0.3778, 0.375, 0.1319], ["Si", 0.1223, 0.625, 0.1319], ["Ge", 0.3778, 0.875, 0.1319], ["Si", 0.6223, 0.125, 0.1319], ["Ge", 0.8778, 0.375, 0.1319], ["Si", 0.6223, 0.625, 0.1319], ["Ge", 0.8778, 0.875, 0.1319], ["Si", 0.9945, 0.0058, 0.0869], ["Ge", 0.2481, 0.2522, 0.0879], ["Si", 0.0024, 0.4963, 0.0871], ["Ge", 0.2492, 0.7491, 0.0878], ["Si", 0.5001, 0.0015, 0.0888], ["Ge", 0.7468, 0.2551, 0.0843], ["Si", 0.5023, 0.499, 0.0881], ["Ge", 0.7479, 0.7524, 0.0861], ["Si", 0.1227, 0.3701, 0.0421], ["Ge", 0.3805, 0.1276, 0.0443], ["Si", 0.1141, 0.8722, 0.0467], ["Ge", 0.3847, 0.6256, 0.0442], ["Si", 0.6181, 0.3853, 0.0398], ["Ge", 0.8771, 0.1308, 0.0377], ["Si", 0.6135, 0.8805, 0.0433], ["Ge", 0.8781, 0.6197, 0.0433], ["Si", 0.0397, 0.2231, 0.9954], ["Ge", 0.2247, 0.0163, 0.0071], ["Si", 0.0123, 0.736, 0.0016], ["Ge", 0.2311, 0.5243, 0.9998], ["Si", 0.4986, 0.2515, 0.998], ["Ge", 0.7077, 0.0303, 0.9962], ["Si", 0.5137, 0.7412, 0.9979], ["Ge", 0.7222, 0.54, 0.9938], ["Sc", 0.8616, 0.0482, 0.9025], ["O", 0.2093, 0.3227, 0.6228], ["N", 0.0221, 0.434, 0.6649], ["O", 0.5032, 0.4823, 0.8917], ["O", 0.4935, 0.5512, 0.5666], ["Sc", 0.8888, 0.3819, 0.9168], ["N", 0.5176, 0.3026, 0.5854], ["O", 0.947, 0.2806, 0.7254], ["N", 0.088, 0.7825, 0.8208], ["O", 0.3768, 0.8934, 0.4631], ["Ti", 0.8325, 0.9408, 0.7534], ["Sc", 0.6278, 0.1553, 0.9066], ["Sc", 0.5257, 0.9797, 0.6685], ["O", 0.5023, 0.0474, 0.8006], ["O", 0.549, 0.8559, 0.717], ["N", 0.1623, 0.1589, 0.456], ["O", 0.0511, 0.7057, 0.6503], ["O", 0.9883, 0.3109, 0.9597], ["Sc", 0.339, 0.9537, 0.5892], ["N", 0.9933, 0.4797, 0.4948], ["Sc", 0.5558, 0.3828, 0.8348], ["N", 0.8755, 0.5224, 0.7839], ["O", 0.26, 0.4378, 0.8496], ["O", 0.1237, 0.458, 0.7791], ["O", 0.8551, 0.8716, 0.8808], ["O", 0.5542, 0.4642, 0.4856], ["O", 0.4478, 0.2905, 0.7901], ["Sc", 0.2434, 0.8487, 0.8525], ["O", 0.2156, 0.0176, 0.55], ["O", 0.7463, 0.4641, 0.5653], ["Sc", 0.3444, 0.6497, 0.5703], ["Ti", 0.0819, 0.5876, 0.5273], ["O", 0.7225, 0.6926, 0.4861], ["O", 0.7106, 0.4998, 0.8485], ["Sc", 0.6885, 0.8761, 0.8461], ["N", 0.7251, 0.9805, 0.942], ["Ti", 0.9504, 0.719, 0.6976], ["N", 0.7724, 0.5052, 0.9398], ["O", 0.6926, 0.953, 0.5497], ["O", 0.4155, 0.3095, 0.9621], ["N", 0.6576, 0.7231, 0.8837], ["Sc", 0.6005, 0.4518, 0.6101], ["O", 0.5643, 0.7799, 0.8099], ["N", 0.9945, 0.7429, 0.5328], ["O", 0.3396, 0.7581, 0.8009], ["Sc", 0.6765, 0.4781, 0.7062], ["Sc", 0.8019, 0.1473, 0.8065], ["Ti", 0.0134, 0.7645, 0.5934], ["Sc", 0.8124, 0.9595, 0.6491], ["N", 0.5571, 0.5675, 0.6674], ["O", 0.3296, 0.9374, 0.6529], ["O", 0.9488, 0.259, 0.813], ["Sc", 0.057, 0.1771, 0.7666], ["O", 0.3169, 0.2538, 0.5319], ["Sc", 0.4824, 0.2671, 0.5049], ["O", 0.2791, 0.5244, 0.9455], ["O", 0.4361, 0.8091, 0.5725], ["Sc", 0.7291, 0.6469, 0.7995], ["N", 0.7587, 0.255, 0.4874], ["O", 0.19, 0.8693, 0.9146], ["Sc", 0.0372, 0.5915, 0.8096], ["N", 0.652, 0.8563, 0.6394], ["Sc", 0.9345, 0.0976, 0.5846], ["N", 0.2215, 0.7085, 0.5004], ["Sc", 0.1489, 0.4994, 0.6233], ["Ti", 0.9639, 0.8933, 0.83], ["N", 0.3014, 0.6074, 0.6353], ["Sc", 0.6645, 0.7353, 0.6915], ["Ti", 0.6001, 0.8526, 0.5847], ["O", 0.0465, 0.6594, 0.7419], ["O", 0.7978, 0.9135, 0.4734], ["O", 0.7218, 0.0587, 0.8574], ["O", 0.6733, 0.1009, 0.657], ["Sc", 0.3742, 0.1499, 0.8277], ["O", 0.5963, 0.1565, 0.9755], ["Sc", 0.9897, 0.4647, 0.7288], ["Sc", 0.7871, 0.2183, 0.6906], ["O", 0.005, 0.5685, 0.5861], ["O", 0.2214, 0.5104, 0.559], ["N", 0.8427, 0.8514, 0.7014], ["Sc", 0.5596, 0.1753, 0.7522], ["Ti", 0.1296, 0.3388, 0.8467], ["O", 0.6912, 0.7212, 0.5657], ["Sc", 0.349, 0.3886, 0.9092], ["O", 0.1802, 0.8082, 0.5884], ["N", 0.6275, 0.6673, 0.9721], ["Sc", 0.136, 0.8656, 0.5222], ["N", 0.7366, 0.0801, 0.7494], ["Sc", 0.1607, 0.1669, 0.5213], ["O", 0.1375, 0.8778, 0.7036], ["Sc", 0.8793, 0.4994, 0.6332], ["Ti", 0.392, 0.5823, 0.6857], ["Sc", 0.274, 0.7287, 0.9375], ["O", 0.0106, 0.2304, 0.5498], ["O", 0.1324, 0.6596, 0.9839], ["N", 0.9832, 0.4463, 0.8607], ["N", 0.8146, 0.8253, 0.7999], ["Sc", 0.3126, 0.4172, 0.7796], ["O", 0.7044, 0.295, 0.8118], ["Ti", 0.6459, 0.5692, 0.9035], ["Sc", 0.769, 0.7954, 0.9341], ["O", 0.5027, 0.0218, 0.6006], ["Sc", 0.7147, 0.073, 0.4999], ["O", 0.1906, 0.2535, 0.892], ["O", 0.0336, 0.9984, 0.4926], ["O", 0.3448, 0.4613, 0.7204], ["O", 0.4444, 0.084, 0.7139], ["Sc", 0.1677, 0.0639, 0.9063], ["N", 0.3831, 0.3401, 0.4531], ["O", 0.2045, 0.2362, 0.8032], ["O", 0.3497, 0.7142, 0.8795], ["N", 0.9617, 0.013, 0.7846], ["O", 0.6493, 0.3068, 0.7219], ["O", 0.2814, 0.9521, 0.7652], ["Sc", 0.2252, 0.7791, 0.6588], ["O", 0.4576, 0.5298, 0.8077], ["O", 0.4893, 0.237, 0.8738], ["N", 0.5341, 0.0915, 0.484], ["Sc", 0.0656, 0.2516, 0.6656], ["N", 0.1277, 0.1103, 0.9745], ["O", 0.7777, 0.1713, 0.5639], ["O", 0.2916, 0.0224, 0.8615], ["N", 0.9239, 0.1353, 0.6467], ["Sc", 0.8148, 0.8171, 0.5309], ["Sc", 0.6218, 0.1583, 0.5979], ["O", 0.4097, 0.7998, 0.9683], ["O", 0.9257, 0.7894, 0.9658], ["O", 0.7451, 0.3821, 0.6501], ["Sc", 0.3375, 0.3577, 0.5809], ["Sc", 0.644, 0.5752, 0.5277], ["O", 0.3172, 0.718, 0.712], ["Sc", 0.19, 0.7903, 0.7554], ["O", 0.0213, 0.0327, 0.8731], ["O", 0.1572, 0.1639, 0.7119], ["Sc", 0.4582, 0.8955, 0.7694], ["Ti", 0.8496, 0.4064, 0.8231], ["O", 0.789, 0.2293, 0.9072], ["N", 0.838, 0.5991, 0.6874], ["Sc", 0.2631, 0.0238, 0.7081], ["Sc", 0.8552, 0.3303, 0.5339], ["O", 0.6558, 0.622, 0.7461], ["Ti", 0.4477, 0.6755, 0.8333], ["N", 0.915, 0.8991, 0.5944]]}, "structure_after_r2scan": {"lattice_angstrom": [[11.106, 0.0, 0.0], [0.0, 11.106, 0.0], [0.0, 0.0, 31.566]], "sites_fractional": [["Si", 0.0563, 0.0407, 0.4444], ["Ge", 0.2534, 0.2566, 0.4265], ["Si", 0.9545, 0.455, 0.4426], ["Ge", 0.2766, 0.7578, 0.4516], ["Si", 0.4697, 0.9957, 0.4481], ["Ge", 0.7929, 0.2973, 0.4351], ["Si", 0.4783, 0.4429, 0.4408], ["Ge", 0.7479, 0.7765, 0.4421], ["Si", 0.1101, 0.3848, 0.3935], ["Ge", 0.3854, 0.1149, 0.3911], ["Si", 0.1334, 0.8748, 0.4004], ["Ge", 0.386, 0.6183, 0.402], ["Si", 0.628, 0.372, 0.392], ["Ge", 0.8901, 0.124, 0.3985], ["Si", 0.6056, 0.8839, 0.3991], ["Ge", 0.8823, 0.632, 0.4015], ["Si", 0.0029, 0.2483, 0.3509], ["Ge", 0.2458, 0.9959, 0.3514], ["Si", 0.0074, 0.7522, 0.355], ["Ge", 0.2479, 0.5067, 0.3539], ["Si", 0.5059, 0.2477, 0.3505], ["Ge", 0.7473, 0.001, 0.3554], ["Si", 0.5011, 0.7479, 0.3541], ["Ge", 0.7503, 0.5099, 0.3529], ["Si", 0.1223, 0.125, 0.3079], ["Ge", 0.3778, 0.375, 0.3079], ["Si", 0.1223, 0.625, 0.3079], ["Ge", 0.3778, 0.875, 0.3079], ["Si", 0.6223, 0.125, 0.3079], ["Ge", 0.8778, 0.375, 0.3079], ["Si", 0.6223, 0.625, 0.3079], ["Ge", 0.8778, 0.875, 0.3079], ["Si", 0.0027, 0.0, 0.2639], ["Ge", 0.2472, 0.25, 0.2639], ["Si", 0.0027, 0.5, 0.2639], ["Ge", 0.2472, 0.75, 0.2639], ["Si", 0.5027, 0.0, 0.2639], ["Ge", 0.7472, 0.25, 0.2639], ["Si", 0.5027, 0.5, 0.2639], ["Ge", 0.7472, 0.75, 0.2639], ["Si", 0.1223, 0.375, 0.2199], ["Ge", 0.3778, 0.125, 0.2199], ["Si", 0.1223, 0.875, 0.2199], ["Ge", 0.3778, 0.625, 0.2199], ["Si", 0.6223, 0.375, 0.2199], ["Ge", 0.8778, 0.125, 0.2199], ["Si", 0.6223, 0.875, 0.2199], ["Ge", 0.8778, 0.625, 0.2199], ["Si", 0.0027, 0.25, 0.1759], ["Ge", 0.2472, 0.0, 0.1759], ["Si", 0.0027, 0.75, 0.1759], ["Ge", 0.2472, 0.5, 0.1759], ["Si", 0.5027, 0.25, 0.1759], ["Ge", 0.7472, 0.0, 0.1759], ["Si", 0.5027, 0.75, 0.1759], ["Ge", 0.7472, 0.5, 0.1759], ["Si", 0.1223, 0.125, 0.1319], ["Ge", 0.3778, 0.375, 0.1319], ["Si", 0.1223, 0.625, 0.1319], ["Ge", 0.3778, 0.875, 0.1319], ["Si", 0.6223, 0.125, 0.1319], ["Ge", 0.8778, 0.375, 0.1319], ["Si", 0.6223, 0.625, 0.1319], ["Ge", 0.8778, 0.875, 0.1319], ["Si", 0.9935, 0.0064, 0.0868], ["Ge", 0.2478, 0.2519, 0.0882], ["Si", 0.0012, 0.496, 0.0875], ["Ge", 0.2489, 0.7484, 0.0883], ["Si", 0.4998, 0.0011, 0.0893], ["Ge", 0.7467, 0.2544, 0.0847], ["Si", 0.5011, 0.4988, 0.0885], ["Ge", 0.7477, 0.7521, 0.0863], ["Si", 0.1206, 0.3679, 0.0426], ["Ge", 0.3817, 0.1271, 0.0443], ["Si", 0.1109, 0.8669, 0.0471], ["Ge", 0.3826, 0.6247, 0.0444], ["Si", 0.6169, 0.3836, 0.0407], ["Ge", 0.8754, 0.1302, 0.0371], ["Si", 0.6113, 0.8783, 0.0439], ["Ge", 0.8752, 0.6165, 0.0432], ["Si", 0.0375, 0.2228, 0.9954], ["Ge", 0.2153, 0.0208, 0.0117], ["Si", 0.0097, 0.7315, 0.0015], ["Ge", 0.2295, 0.5197, 0.0009], ["Si", 0.501, 0.2497, 0.9983], ["Ge", 0.7062, 0.0256, 0.9969], ["Si", 0.5113, 0.7403, 0.9986], ["Ge", 0.7174, 0.5352, 0.9946], ["Sc", 0.8551, 0.037, 0.9026], ["O", 0.198, 0.3039, 0.6216], ["N", 0.009, 0.4169, 0.6645], ["O", 0.4885, 0.483, 0.8876], ["O", 0.4831, 0.5331, 0.5664], ["Sc", 0.8819, 0.3729, 0.9172], ["N", 0.511, 0.2824, 0.5815], ["O", 0.9358, 0.2633, 0.7245], ["N", 0.0741, 0.767, 0.822], ["O", 0.3748, 0.89, 0.4635], ["Ti", 0.8185, 0.9249, 0.7537], ["Sc", 0.624, 0.1469, 0.9068], ["Sc", 0.5113, 0.963, 0.6694], ["O", 0.49, 0.0281, 0.802], ["O", 0.5365, 0.8394, 0.7183], ["N", 0.1563, 0.1519, 0.4558], ["O", 0.0345, 0.6899, 0.6502], ["O", 0.9899, 0.3091, 0.9587], ["Sc", 0.3217, 0.9354, 0.5909], ["N", 0.9798, 0.4646, 0.4956], ["Sc", 0.5438, 0.3691, 0.8336], ["N", 0.864, 0.5058, 0.7846], ["O", 0.2514, 0.4253, 0.8495], ["O", 0.1148, 0.4427, 0.7782], ["O", 0.8448, 0.8632, 0.8809], ["O", 0.5512, 0.4549, 0.4854], ["O", 0.4366, 0.2715, 0.7902], ["Sc", 0.2312, 0.8331, 0.8532], ["O", 0.1976, 0.007, 0.5529], ["O", 0.7382, 0.4538, 0.5671], ["Sc", 0.3337, 0.6328, 0.5695], ["Ti", 0.0663, 0.571, 0.5292], ["O", 0.7172, 0.6813, 0.4862], ["O", 0.7009, 0.4864, 0.8494], ["Sc", 0.6762, 0.863, 0.8473], ["N", 0.7201, 0.9722, 0.9431], ["Ti", 0.9359, 0.7024, 0.6982], ["N", 0.7612, 0.4911, 0.9408], ["O", 0.6772, 0.9486, 0.5525], ["O", 0.4212, 0.3054, 0.9611], ["N", 0.6605, 0.7104, 0.8855], ["Sc", 0.5913, 0.4318, 0.6095], ["O", 0.5477, 0.7575, 0.8134], ["N", 0.9835, 0.7275, 0.5333], ["O", 0.3217, 0.7334, 0.8014], ["Sc", 0.6629, 0.461, 0.7069], ["Sc", 0.789, 0.1327, 0.8065], ["Ti", 0.0014, 0.7507, 0.5941], ["Sc", 0.7991, 0.9428, 0.6486], ["N", 0.5441, 0.5475, 0.6673], ["O", 0.3184, 0.9158, 0.6544], ["O", 0.9357, 0.2448, 0.812], ["Sc", 0.0446, 0.1616, 0.7672], ["O", 0.3081, 0.2448, 0.5305], ["Sc", 0.4792, 0.2607, 0.5068], ["O", 0.2747, 0.515, 0.9465], ["O", 0.421, 0.7931, 0.5733], ["Sc", 0.7181, 0.6318, 0.7998], ["N", 0.7519, 0.2495, 0.4879], ["O", 0.1862, 0.8606, 0.9164], ["Sc", 0.0277, 0.5734, 0.8102], ["N", 0.6368, 0.838, 0.6397], ["Sc", 0.928, 0.0841, 0.5844], ["N", 0.2203, 0.7042, 0.5024], ["Sc", 0.136, 0.4786, 0.6225], ["Ti", 0.9513, 0.8791, 0.8304], ["N", 0.2877, 0.5876, 0.6346], ["Sc", 0.65, 0.7183, 0.692], ["Ti", 0.5829, 0.8414, 0.5852], ["O", 0.0313, 0.6434, 0.7428], ["O", 0.7877, 0.9066, 0.4758], ["O", 0.7098, 0.0471, 0.8587], ["O", 0.6619, 0.0838, 0.6557], ["Sc", 0.367, 0.1354, 0.8291], ["O", 0.599, 0.1532, 0.9768], ["Sc", 0.978, 0.4488, 0.7287], ["Sc", 0.774, 0.2049, 0.6888], ["O", 0.9906, 0.5509, 0.5857], ["O", 0.2082, 0.4952, 0.5582], ["N", 0.8292, 0.8354, 0.7011], ["Sc", 0.5462, 0.1571, 0.7522], ["Ti", 0.1239, 0.3242, 0.8472], ["O", 0.6771, 0.7127, 0.5649], ["Sc", 0.3428, 0.3797, 0.9087], ["O", 0.1673, 0.7955, 0.59], ["N", 0.6258, 0.6646, 0.9739], ["Sc", 0.123, 0.8534, 0.5233], ["N", 0.72, 0.061, 0.7509], ["Sc", 0.1531, 0.1562, 0.5223], ["O", 0.1263, 0.8584, 0.7042], ["Sc", 0.8658, 0.484, 0.6337], ["Ti", 0.3776, 0.5603, 0.6852], ["Sc", 0.2729, 0.7208, 0.9389], ["O", 0.0031, 0.2193, 0.5503], ["O", 0.1304, 0.654, 0.9851], ["N", 0.976, 0.432, 0.8604], ["N", 0.7989, 0.8114, 0.8005], ["Sc", 0.3012, 0.397, 0.7777], ["O", 0.6929, 0.2815, 0.8127], ["Ti", 0.6392, 0.5577, 0.9027], ["Sc", 0.7645, 0.7863, 0.9356], ["O", 0.4856, 0.0037, 0.6021], ["Sc", 0.7106, 0.0672, 0.5008], ["O", 0.1899, 0.2403, 0.8922], ["O", 0.0281, 0.9884, 0.4917], ["O", 0.3305, 0.4348, 0.7178], ["O", 0.431, 0.0681, 0.7138], ["Sc", 0.1617, 0.0511, 0.9064], ["N", 0.3764, 0.3361, 0.453], ["O", 0.194, 0.2218, 0.8038], ["O", 0.3387, 0.701, 0.8804], ["N", 0.9473, 0.9992, 0.7852], ["O", 0.6382, 0.2886, 0.7225], ["O", 0.2716, 0.9295, 0.7659], ["Sc", 0.212, 0.759, 0.6595], ["O", 0.4433, 0.5091, 0.804], ["O", 0.4815, 0.2289, 0.8744], ["N", 0.5302, 0.0887, 0.4848], ["Sc", 0.0531, 0.2331, 0.6669], ["N", 0.1246, 0.1072, 0.9756], ["O", 0.7719, 0.1583, 0.5625], ["O", 0.2804, 0.0069, 0.861], ["N", 0.9127, 0.1185, 0.6462], ["Sc", 0.8032, 0.8088, 0.5331], ["Sc", 0.6121, 0.1325, 0.5952], ["O", 0.4101, 0.7977, 0.9677], ["O", 0.9264, 0.7825, 0.9646], ["O", 0.7328, 0.3639, 0.6506], ["Sc", 0.3281, 0.3431, 0.5808], ["Sc", 0.6369, 0.5651, 0.5288], ["O", 0.3028, 0.6941, 0.7122], ["Sc", 0.1779, 0.7698, 0.7557], ["O", 0.0148, 0.0202, 0.8736], ["O", 0.1448, 0.1443, 0.713], ["Sc", 0.4472, 0.8738, 0.7714], ["Ti", 0.8392, 0.39, 0.8238], ["O", 0.7866, 0.2186, 0.9073], ["N", 0.8246, 0.5813, 0.6882], ["Sc", 0.2514, 0.0044, 0.7093], ["Sc", 0.849, 0.3196, 0.5357], ["O", 0.643, 0.6052, 0.7469], ["Ti", 0.429, 0.6503, 0.8333], ["N", 0.9024, 0.8847, 0.5936]]}, "definitions": "The barrier for holes is the channel's valence edge less the insulator's, and that for electrons is the insulator's conduction edge less the channel's. By our own rule, the glass's valence edge passes over one filled level for every 20 anions, which in oxides usually puts it 0.2 to 0.7 eV under the highest, and with nitrogen can put it further. Its conduction edge passes over up to as many empty levels that are spread over fewer than ten atoms.", "run_times": ["r²SCAN and HSE06 on the channel's crystal in our DFT code (8 atoms): 40 s on 16 vCPUs (AMD EPYC).", "melt, quench and vibrations of the glass with PET-MAD, 6 runs (110 atoms): 1,039 to 2,743 s each on 4 vCPUs (AMD EPYC, Intel Xeon).", "r²SCAN relaxation of the glass in our DFT code, 6 runs (110 atoms): 439 to 828 s each on 16 vCPUs (Intel Xeon).", "levels of the glass in our DFT code, once with HSE06 and twice with dielectric-dependent PBE0, 6 runs (110 atoms): 447 to 686 s each on 16 vCPUs (AMD EPYC, Intel Xeon).", "melt and quench of the insulator on the channel with PET-MAD, 10 runs (231 atoms): 838 to 1,572 s each on 16 vCPUs (AMD EPYC, Intel Xeon).", "r²SCAN relaxation of the stack in our DFT code, 10 runs (231 atoms): 245 to 659 s each on 16 vCPUs (AMD EPYC, Intel Xeon)."]}